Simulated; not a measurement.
{"material": "amorphous SiO₂/largely crystalline HfO₂ with an oxide layer of 50% Gd and 50% Y", "family": "dipole layers between amorphous silica and largely crystalline hafnia", "design": {"dopant": "Y", "codopant": "Gd", "share": 50}, "added_cations_1e14_per_cm2": {"Gd": 3.63, "Y": 3.63}, "method": "Learned potentials made this structure. NEP89 quenched the two films, and PET-MAD relaxed them, and then, with every mass set to 25 u, melted the middle of the stack at 5000 K, held it at 3200 K for 4.5 ps, cooled it to 1400 K in 9 ps and then to 100 K, and relaxed it. r²SCAN in VASP at 420 eV (PAW, Γ point, dipole correction) then relaxed it for up to 12 steps, towards 0.12 eV/Å. Atoms tagged 0 stayed where the potentials put them, and those tagged 2 moved as one body. A threshold shift is the vacuum step of a blank, which is the same stack with a layer of HfO₂, less this stack's. The learned potential is poor for open 4f shells, so it melted Y in place of Gd, and only the DFT relaxation tells the two apart. There Gd is trivalent, with its 4f electrons held in the core, so their levels are left out of the gap. Our DFT code has no PAW file of Eu, Gd or Yb with 4f in the core, so VASP calculated these cells. The undoped ones are our DFT code's.", "check_against_measurements": "This method missed its check: for six elements, differences between mean shifts were 0.32 V off, where 0.25 was allowed and predicting no change gives 0.44. That supports a large change's direction, and not its size. The other quantities are unchecked. Measured with Gd alone, in other stacks: about −0.35 V from a cap of unknown dose, though +0.11 V without the gate's silicon overlayer (Caraveo-Frescas et al., Applied Physics Letters, 2012). Measured with Y alone, in other stacks: −0.14 V for 0.1 nm of its oxide, and −0.22 V for 0.7 nm (Zheng et al., IEEE Transactions on Electron Devices, 2022).", "limits": "There is no silicon channel, gate metal or fixed charge, and the layer was put at the interface by hand. The potentials have no explicit long-range electrostatics. PET-MAD's energies favour large dipoles more than r²SCAN's do, so it probably exaggerates differences between layers. The slab's free faces can set its gap. The melt's height is fixed by an assumed volume for each oxide, which the added thickness mostly repeats.", "note": "This is one small glass. Its step scatters from glass to glass by 0.6 to 1.2 V, depending on the layer, so only the mean of many is a prediction. A state's shares are of its weight inside VASP's PAW spheres, and another division would give other shares.", "zero_of_the_shifts": "The blank only adds HfO₂ to HfO₂, which should shift nothing, yet its vacuum step lies 0.26 ± 0.05 V from that of the stack with no layer, for an unknown cause. So the zero of these shifts is unsure by about that much, and those from the blank were mostly more negative than the measured ones.", "threshold_shift_of_all_cells_V": {"mean": -0.5, "standard_error": 0.072, "cells": 128, "mean_from_the_stack_with_no_layer": -0.236}, "r2SCAN": {"vacuum_step_hafnia_less_silica_eV": -1.04, "slab_gap_eV": 4.387, "highest_filled_state_shares": {"O": 0.94, "Si": 0.0, "Hf": 0.03, "Y": 0.02, "Gd": 0.01}, "lowest_empty_state_shares": {"O": 0.27, "Si": 0.03, "Hf": 0.17, "Y": 0.14, "Gd": 0.39}, "threshold_shift_V": 0.124, "largest_force_left_eV_per_angstrom": 0.083, "dopants": {"Gd": {"effective_coordination_number": 5.34, "oxygen_bond_angstrom": 2.259, "share_of_its_oxygens_on_Si": 0.21, "share_of_its_oxygens_on_Hf": 0.74}, "Y": {"effective_coordination_number": 5.21, "oxygen_bond_angstrom": 2.253, "share_of_its_oxygens_on_Si": 0.15, "share_of_its_oxygens_on_Hf": 0.8}}, "Si_O_Si_bridges": 45, "oxygens_on_one_Si": 6, "O_O_bonds": 0}, "structure_from_the_learned_potentials": {"cell_angstrom": [10.5, 10.5, 30.0], "elements": "O O O O O O O O O O Si O O Si O Si O Si Si Si O O Si O Si Si O O O O O O O O O Si Si Si Si O O O O Si Si Si Si O O O O O O Si O Si Si Si O Si Si O O O Si O O O O O O O O O Hf O O Hf O O O O Hf Hf O Hf Hf O O O O O O O Hf Hf Hf O O O Hf O O O O Hf O O O O O Hf Hf O O O O Hf O O O Hf Hf O O Hf Hf O O O Hf O Hf O O Hf Hf O Hf O Hf O O O O O O Y Gd O O O Gd O Y Gd O Y Y O O O Gd O", "tags": "11111101011001100110110011000111111010000000110010101101010001010100000021221212222211112112111112211221111222121222221121212211222221111121221111111111111111111111", "positions_angstrom": [[1.301, 4.153, 15.739], [5.377, 6.391, 13.162], [9.596, 10.316, 11.272], [1.5, 0.351, 10.024], [9.862, 4.178, 10.993], [0.412, 3.863, 13.428], [4.453, 9.65, 7.09], [9.224, 10.303, 14.029], [8.537, 1.467, 6.641], [9.054, 6.67, 11.229], [4.121, 5.535, 12.452], [7.376, 3.233, 5.328], [0.946, 4.693, 7.33], [3.766, 2.516, 12.74], [5.489, 0.068, 10.827], [6.876, 3.673, 9.251], [5.668, 2.308, 6.853], [5.713, 0.11, 12.414], [1.794, 1.897, 10.462], [7.638, 4.477, 6.369], [7.467, 4.748, 10.273], [6.965, 2.114, 9.787], [7.037, 1.801, 6.113], [3.736, 7.984, 9.149], [10.151, 3.154, 12.194], [10.45, 10.308, 9.861], [4.227, 7.091, 6.742], [0.634, 2.072, 6.921], [2.06, 8.692, 7.223], [10.074, 6.908, 13.736], [4.542, 3.94, 12.568], [4.098, 5.96, 10.868], [7.261, 0.387, 12.586], [0.71, 2.106, 11.608], [0.429, 1.735, 15.131], [10.15, 5.696, 7.353], [8.791, 6.533, 12.832], [1.544, 3.213, 7.659], [5.978, 0.838, 9.5], [6.539, 0.26, 5.736], [0.088, 8.867, 9.055], [5.784, 6.479, 8.718], [7.687, 3.846, 7.867], [4.573, 2.698, 7.979], [6.084, 7.758, 12.596], [4.856, 7.053, 9.927], [0.469, 8.68, 7.473], [9.09, 5.178, 6.228], [5.889, 7.778, 10.978], [5.279, 3.87, 8.893], [5.39, 9.162, 13.113], [10.352, 9.984, 6.698], [3.191, 2.128, 11.271], [8.875, 0.49, 12.608], [9.738, 0.863, 8.828], [1.206, 2.995, 14.596], [5.798, 6.813, 7.111], [8.989, 5.349, 10.311], [4.536, 1.378, 8.935], [9.944, 0.983, 7.228], [3.575, 8.362, 7.56], [8.23, 8.042, 18.653], [6.461, 5.6, 6.282], [2.809, 5.86, 13.265], [6.073, 9.755, 6.953], [2.695, 2.548, 13.968], [9.519, 5.755, 8.847], [6.605, 8.215, 6.801], [3.15, 3.108, 7.318], [6.627, 10.364, 8.368], [1.504, 2.949, 9.247], [10.481, 7.232, 6.956], [4.722, 1.385, 22.855], [2.914, 0.281, 16.991], [1.219, 8.107, 24.244], [1.217, 9.36, 22.661], [6.449, 0.073, 20.962], [6.468, 5.522, 23.144], [4.77, 10.442, 18.915], [1.222, 6.635, 22.857], [6.468, 4.147, 24.614], [8.215, 9.362, 22.662], [9.969, 5.524, 23.144], [4.721, 2.855, 24.246], [2.893, 7.956, 20.709], [1.052, 4.152, 20.543], [1.361, 9.53, 17.059], [9.964, 5.406, 21.069], [8.218, 6.638, 22.854], [8.288, 0.364, 19.197], [1.579, 2.468, 19.62], [1.222, 4.109, 22.664], [4.66, 7.793, 18.818], [6.843, 3.03, 19.815], [9.912, 6.92, 18.77], [1.292, 9.16, 20.568], [3.076, 1.207, 18.972], [2.971, 1.707, 24.672], [2.968, 4.148, 24.623], [9.765, 2.913, 20.594], [10.144, 1.337, 19.438], [9.964, 1.709, 24.671], [2.971, 6.959, 24.672], [6.487, 5.301, 20.987], [10.054, 0.04, 21.067], [8.191, 9.202, 20.464], [0.874, 5.283, 18.869], [6.468, 9.399, 24.62], [8.219, 1.39, 22.846], [4.719, 6.637, 22.853], [2.948, 0.039, 20.913], [9.966, 0.272, 23.145], [4.884, 4.008, 20.55], [6.468, 6.956, 24.671], [9.969, 6.958, 24.67], [4.725, 9.362, 22.659], [4.716, 4.11, 22.663], [2.968, 0.273, 23.144], [1.261, 8.041, 18.485], [9.774, 2.286, 17.758], [1.218, 1.385, 22.861], [4.72, 9.057, 20.446], [4.72, 8.106, 24.244], [6.519, 8.062, 20.607], [2.969, 9.4, 24.613], [8.219, 2.856, 24.24], [6.393, 1.18, 19.132], [3.837, 2.656, 17.574], [8.219, 4.114, 22.658], [6.474, 1.706, 24.669], [8.218, 8.107, 24.245], [9.967, 4.15, 24.616], [6.471, 0.27, 23.144], [2.966, 4.962, 20.879], [4.497, 2.181, 20.082], [4.416, 4.548, 16.869], [8.26, 4.277, 20.54], [9.943, 6.616, 16.714], [1.219, 2.858, 24.248], [9.965, 9.964, 16.762], [2.97, 5.52, 23.149], [9.964, 9.4, 24.617], [10.02, 8.086, 20.488], [8.533, 5.298, 18.801], [8.467, 3.499, 15.705], [6.132, 5.607, 16.627], [8.989, 2.133, 12.686], [1.595, 6.254, 14.96], [9.567, 8.435, 15.21], [4.704, 5.036, 18.848], [3.069, 5.96, 16.691], [4.811, 1.275, 13.178], [8.947, 1.339, 15.962], [5.103, 3.412, 15.32], [9.936, 4.327, 17.027], [2.911, 6.537, 18.966], [1.272, 8.396, 15.44], [4.652, 1.394, 16.029], [6.479, 6.653, 18.745], [6.554, 1.189, 17.061], [7.627, 7.728, 13.166], [1.207, 0.037, 18.976], [6.886, 4.577, 14.825], [8.139, 5.136, 13.185]]}, "structure_after_r2SCAN": {"cell_angstrom": [10.5, 10.5, 30.0], "elements": "O O O O O O O O O O Si O O Si O Si O Si Si Si O O Si O Si Si O O O O O O O O O Si Si Si Si O O O O Si Si Si Si O O O O O O Si O Si Si Si O Si Si O O O Si O O O O O O O O O Hf O O Hf O O O O Hf Hf O Hf Hf O O O O O O O Hf Hf Hf O O O Hf O O O O Hf O O O O O Hf Hf O O O O Hf O O O Hf Hf O O Hf Hf O O O Hf O Hf O O Hf Hf O Hf O Hf O O O O O O Y Gd O O O Gd O Y Gd O Y Y O O O Gd O", "tags": "11111101011001100110110011000111111010000000110010101101010001010100000021221212222211112112111112211221111222121222221121212211222221111121221111111111111111111111", "positions_angstrom": [[1.462, 4.369, 15.615], [5.508, 6.378, 13.082], [9.6, 10.351, 11.259], [1.504, 0.35, 10.02], [9.92, 4.224, 10.929], [0.502, 3.935, 13.351], [4.453, 9.65, 7.09], [9.272, 10.468, 13.998], [8.537, 1.467, 6.641], [9.123, 6.786, 11.108], [4.219, 5.528, 12.404], [7.376, 3.233, 5.328], [0.946, 4.693, 7.33], [3.838, 2.551, 12.665], [5.491, 0.063, 10.822], [6.876, 3.673, 9.251], [5.668, 2.308, 6.853], [5.749, 0.121, 12.4], [1.794, 1.895, 10.459], [7.638, 4.477, 6.369], [7.478, 4.753, 10.276], [6.963, 2.115, 9.788], [7.037, 1.801, 6.113], [3.736, 7.984, 9.149], [10.185, 3.232, 12.159], [10.455, 10.308, 9.856], [4.227, 7.091, 6.742], [0.634, 2.072, 6.921], [2.06, 8.692, 7.223], [10.237, 7.152, 13.604], [4.647, 3.939, 12.414], [4.129, 5.99, 10.844], [7.286, 0.442, 12.546], [0.71, 2.125, 11.599], [0.61, 1.883, 15.116], [10.15, 5.696, 7.353], [8.972, 6.697, 12.724], [1.544, 3.213, 7.659], [5.978, 0.838, 9.5], [6.539, 0.26, 5.736], [0.088, 8.867, 9.055], [5.784, 6.479, 8.718], [7.687, 3.846, 7.867], [4.573, 2.698, 7.979], [6.17, 7.782, 12.543], [4.875, 7.08, 9.915], [0.469, 8.68, 7.473], [9.09, 5.178, 6.228], [5.932, 7.814, 10.935], [5.279, 3.87, 8.893], [5.461, 9.166, 13.096], [10.352, 9.984, 6.698], [3.205, 2.11, 11.245], [8.896, 0.588, 12.565], [9.738, 0.863, 8.828], [1.344, 3.153, 14.536], [5.798, 6.813, 7.111], [8.995, 5.385, 10.31], [4.536, 1.378, 8.935], [9.944, 0.983, 7.228], [3.575, 8.362, 7.56], [8.526, 8.323, 18.442], [6.461, 5.6, 6.282], [2.938, 5.85, 13.255], [6.073, 9.755, 6.953], [2.824, 2.67, 13.923], [9.519, 5.755, 8.847], [6.605, 8.215, 6.801], [3.15, 3.108, 7.318], [6.627, 10.364, 8.368], [1.504, 2.949, 9.247], [10.481, 7.232, 6.956], [4.978, 1.758, 22.59], [3.133, 0.579, 16.802], [1.476, 8.479, 23.98], [1.473, 9.733, 22.397], [6.69, 0.425, 20.726], [6.725, 5.894, 22.88], [5.012, 10.789, 18.695], [1.478, 7.007, 22.592], [6.724, 4.519, 24.35], [8.472, 9.735, 22.397], [10.225, 5.896, 22.88], [4.978, 3.227, 23.982], [3.162, 8.342, 20.485], [1.312, 4.481, 20.307], [1.545, 9.871, 16.852], [10.21, 5.786, 20.783], [8.475, 7.01, 22.59], [8.524, 0.698, 18.983], [1.817, 2.796, 19.401], [1.479, 4.481, 22.4], [4.943, 8.143, 18.596], [7.088, 3.367, 19.605], [10.188, 7.186, 18.671], [1.548, 9.509, 20.33], [3.314, 1.536, 18.763], [3.227, 2.08, 24.408], [3.225, 4.52, 24.358], [10.032, 3.27, 20.391], [10.415, 1.683, 19.254], [10.221, 2.081, 24.407], [3.228, 7.331, 24.408], [6.747, 5.653, 20.731], [10.3, 0.383, 20.827], [8.459, 9.542, 20.216], [1.134, 5.579, 18.647], [6.725, 9.771, 24.355], [8.476, 1.762, 22.582], [4.976, 7.009, 22.588], [3.19, 0.407, 20.676], [10.223, 0.645, 22.881], [5.152, 4.343, 20.313], [6.724, 7.328, 24.407], [10.226, 7.33, 24.406], [4.982, 9.734, 22.395], [4.973, 4.482, 22.399], [3.225, 0.645, 22.88], [1.475, 8.38, 18.298], [9.928, 2.591, 17.619], [1.475, 1.757, 22.597], [4.988, 9.411, 20.21], [4.977, 8.479, 23.98], [6.787, 8.432, 20.367], [3.226, 9.772, 24.349], [8.476, 3.229, 23.976], [6.626, 1.521, 18.937], [4.047, 2.97, 17.377], [8.476, 4.487, 22.394], [6.73, 2.078, 24.405], [8.475, 8.479, 23.981], [10.224, 4.522, 24.351], [6.728, 0.642, 22.879], [3.225, 5.304, 20.634], [4.747, 2.527, 19.841], [4.631, 4.837, 16.666], [8.509, 4.593, 20.309], [10.223, 6.841, 16.58], [1.476, 3.23, 23.984], [10.137, 10.203, 16.675], [3.226, 5.892, 22.885], [10.221, 9.772, 24.352], [10.277, 8.44, 20.302], [8.764, 5.599, 18.585], [8.644, 3.737, 15.556], [6.348, 5.892, 16.413], [8.983, 2.237, 12.627], [1.744, 6.507, 14.883], [9.669, 8.609, 15.203], [4.966, 5.348, 18.617], [3.287, 6.242, 16.495], [4.86, 1.303, 13.154], [9.024, 1.561, 15.882], [5.252, 3.67, 15.126], [10.094, 4.599, 16.864], [3.176, 6.875, 18.748], [1.424, 8.67, 15.3], [4.82, 1.659, 15.836], [6.738, 6.965, 18.537], [6.75, 1.5, 16.871], [7.711, 7.777, 13.105], [1.45, 0.381, 18.755], [7.066, 4.79, 14.627], [8.44, 5.235, 13.022]]}, "run_times": ["melt and quench of 2 cells with the learned potential PET-MAD, 64 runs (164 atoms): 1,919 to 4,267 s each on 4 vCPUs (AMD EPYC, Intel Xeon).", "r²SCAN relaxation in VASP, 128 runs (164 atoms): 941 to 3,904 s each on 16 vCPUs (AMD EPYC, Intel Xeon).", "HSE06 single point in VASP, 4 runs (164 atoms): 1,253 to 2,311 s each on 16 vCPUs (AMD EPYC, Intel Xeon)."]}